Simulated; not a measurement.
{"formula": "Cs2KTbCl6", "space_group": "Fm-3m", "property": "electronic permittivity and Born charges", "method": {"name": "HSE06 perturbation theory, with the ions held, on the structure from r²SCAN+rVV10", "program": "our DFT code", "known_error": "In our tests of HSE06 on 19 crystals without moments, the electronic permittivity was typically 2% from the measured one, and at worst 35% too low, but no tested crystal had 4f in the core."}, "notes": ["The indices and the reflectance, at normal incidence, hold well below the gap and above the vibrations, and the polarisability is by Clausius and Mossotti's relation.", "Tensors have x along a and y in the plane of a and b, and a Born tensor is that of the atom at its site's listed position, with a row for each direction of the field.", "The remaining notes are on the crystal's structure and ground state.", "A real form can lie above another if it is made at high pressure or temperature. DFT can also misrank two forms, as r²SCAN puts rutile above anatase, and hcp Co above bcc.", "Tb is calculated as trivalent, with its 4f electrons held in the core, so their moment and levels are left out. Its PAW file is pslibrary's, regenerated with an added f projector that was set by agreement with VASP.", "The gap in r²SCAN+rVV10 is usually too narrow, but the 4f levels that are left out, above all Pr's and Tb's, can really lie inside a wide gap, and make the real one narrower still."], "caution": "Some of these results are doubtful; see the notes after them.", "values": {"electronic_permittivity": 2.49, "refractive_index": 1.58, "principal_refractive_indices": [1.579, 1.579, 1.579], "birefringence": 0.0, "reflectance_below_the_gap": 0.05, "electronic_polarisability_Å3_per_formula_unit": 27.1, "electronic_permittivity_tensor": [[2.49, 0, 0], [0, 2.49, 0], [0, 0, 2.49]], "born_charges_e": [{"site": "Cs", "mean": 1.3}, {"site": "K", "mean": 1.24}, {"site": "Tb", "mean": 3.39}, {"site": "Cl", "mean": -1.2, "tensor": [[-1.87, 0, 0], [0, -0.87, 0], [0, 0, -0.87]]}]}, "structure": {"cell": {"a": 11.095}, "sites": [["Cs", "8c", 0.25, 0.25, 0.25], ["K", "4a", 0, 0, 0], ["Tb", "4b", 0.5, 0.5, 0.5], ["Cl", "24e", 0.2635, 0, 0]], "relaxed_in": "r²SCAN+rVV10", "starting_structure": "a calculated one from the Materials Project"}, "ground_state": {"method": "r²SCAN+rVV10", "program": "our DFT code", "energy_above_hull_meV_per_atom": 13, "magnetic_order_without_4f_moments": "none"}, "notes_on_the_results": {"notes": ["The structure's stability wasn't tested in HSE06. In r²SCAN+rVV10 a vibration at Γ is imaginary, at 43i cm⁻¹.", "The remaining notes are on the crystal's structure and ground state.", "Another structure of this formula, one from Alexandria in space group P2_1/c, lies 10 meV per atom below the crystal."]}, "run_times": {"this_property": ["Our DFT code, HSE06 single point (10 atoms, 2×2×2 k-mesh): 19 s on 16 vCPUs (Intel Xeon).", "Our DFT code, HSE06 DFPT permittivity and Born charges with their ground state (10 atoms, 2×2×2 k-mesh, 2×2×2 k-mesh for the field's response in a reduced basis, 6×6×6 k-mesh for the sum of the electric susceptibility, 2×2×2 k-mesh for the exact exchange in that response): 10 min on 16 vCPUs (Intel Xeon).", "Together these used 2.8 vCPU-hours."]}}